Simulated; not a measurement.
{"material": "YCo₂ on ZnO(0001)", "family": "contacts to zinc oxide and gallium oxide", "design": {"semiconductor": "ZnO", "face": "(0001)", "contact": "YCo2"}, "name": "YCo₂ on ZnO(0001)", "semiconductor": "ZnO", "semiconductor_face": "(0001)", "contact": "YCo2", "contact_structure": "relaxed from COD 1540801", "contact_space_group": "Fd-3m", "spin": "parallel moments", "terminating_element": null, "segregated_element": null, "method": "Periodic cells of alternating semiconductor and contact, each with two interfaces and its own orientation of the contact, which takes the strain. The learned potential PET-MAD chose each cell's endings and arrangement. Our DFT code then relaxed all but the semiconductor's middle in r²SCAN (PAW, 480 eV). A barrier joins r²SCAN's Fermi level to the bulk's HSE06 band edges through the electrostatic potential in that middle, with spin–orbit coupling in the valence edge. It is the named face's, and the interface energy is the mean of that face's and the opposite one's. The interface energy is against the bulk semiconductor and the strained contact, whose strain energy is the learned potential's, at the chemical potentials given, which are in the middle of any range that is left free, and against the pure element for any added atoms. That with no reservoir has each cell at the potentials that favour it least, of those that the two crystals allow. A relaxation has settled once its forces are under 0.12 eV/Å and the next step promises under 0.03 eV, or once they are under 0.35 eV/Å and two steps have gained under 0.03 eV.", "check_against_measurements": {"summary": "This method failed its comparison with measurements on such contacts. Against published electron barriers of 28 contacts on ZnO and β-Ga₂O₃, it was 0.57 eV off (root mean square), and 0.28 eV too low on average. The difference between two contacts was 0.75 eV off, which is worse than the 0.25 eV of predicting none, as it makes barriers vary with the metal far more than measured ones do. Compounds and interface energies are unchecked. That comparison came before the search was made to favour stoichiometric faces, and a rerun of most of its cases was still worse than predicting none. The calculated gaps of ZnO and β-Ga₂O₃ are only 2.50 and 4.19 eV, against a measured 3.35 (as quoted in Allen's thesis, University of Canterbury, 2008) and 4.88 (as quoted by Mock et al., Physical Review B 96, 245205, 2017), so hole barriers are probably too low. So these values are this method's, and aren't known to be a real contact's.", "properties": {}}, "notes": ["on this polar face the barrier is rough, as the potential's slope in the semiconductor's middle is followed in a straight line to the face", "every interface is clean and at 0 K; the search lets the outer 3 to 4 Å of each crystal mix, which for a reactive metal can take up most or all of the contact, as that may be only 11 Å thick", "the search is short and can miss the lowest arrangement, and the barriers have no image lowering or band bending", "the k-mesh is shifted to leave out the zone's centre, so states at a band's very edge aren't sampled; a negative barrier means that the Fermi level lies in the band, and its size is rough", "VASP supplied the band edges' small steps from the k-mesh to the true extrema, and the spin–orbit shift", "in choosing the cells, any more or less O than a stoichiometric face has was priced at whichever end of the semiconductor's range of chemical potentials favours it least", "the learned potential has no spin; in r²SCAN the moments were set parallel and no other order was tried, though the real crystal may be antiferromagnetic or nonmagnetic", "the search could add or remove outer atoms, so the element that meets the contact needn't be the one that usually ends this face"], "caution": "Some of these results are doubtful; see the notes after them.", "electron_barrier_eV": 0.12, "hole_barrier_eV": 2.38, "hse06_band_gap_eV": 2.5, "interface_energy_J_per_m2": -4.55, "interface_energy_with_no_reservoir_J_per_m2": -2.94, "values_are": "means over the cells", "cells_without_a_result": 0, "barrier_standard_error_eV": 0.27, "barrier_standard_error_is": "from the 0.27 eV by which such a contact's cells usually scatter", "chemical_potentials_against_the_elements_eV": {"Zn": -1.64, "O": -1.64, "Y": -0.17, "Co": -0.09}, "cells": [{"contact_face": "(111)", "contact_strains_percent": [-2.5, -2.5], "area_angstrom2": 63.6, "formula": "Co38O70Y27Zn63", "electron_barrier_eV": 0.12, "hole_barrier_eV": 2.38, "interface_energy_J_per_m2": -4.55, "rough_electron_barrier_at_the_opposite_face_eV": -0.24, "depth_of_the_deepest_atom_whose_bonding_differs_from_the_bulks_angstrom": 5.5, "k_mesh": [4, 4, 1], "largest_force_eV_per_angstrom": 0.413, "relaxation_settled": false, "thickest_mixed_layer_angstrom": 2.6, "contact_atoms": 65, "contact_atoms_over_3.6_angstrom_from_the_semiconductors": 43, "structure_from_the_learned_potential": {"lattice_angstrom": [[-1.619, 8.415, 0.0], [-6.478, -5.61, 0.0], [3.074, 0.732, 41.812]], "species": ["Co", "Co", "Co", "Co", "Co", "Co", "Co", "Co", "Co", "Co", "Co", "Y", "Y", "Y", "Y", "O", "Y", "O", "O", "O", "Zn", "Zn", "O", "Y", "O", "O", "Y", "Zn", "Zn", "Zn", "Zn", "Zn", "O", "O", "O", "O", "O", "O", "O", "Zn", "Zn", "Zn", "Zn", "Zn", "Zn", "Zn", "O", "O", "O", "O", "O", "O", "O", "Zn", "Zn", "Zn", "Zn", "Zn", "Zn", "Zn", "O", "O", "O", "O", "O", "O", "O", "Zn", "Zn", "Zn", "Zn", "Zn", "Zn", "Zn", "O", "O", "O", "O", "O", "O", "O", "Zn", "Zn", "Zn", "Zn", "Zn", "Zn", "Zn", "O", "O", "O", "O", "O", "O", "O", "Zn", "Zn", "Zn", "Zn", "Zn", "Zn", "Zn", "O", "O", "O", "O", "O", "O", "O", "Zn", "Zn", "Zn", "Zn", "Zn", "Zn", "Zn", "Zn", "Zn", "Zn", "Zn", "Zn", "Zn", "Zn", "O", "O", "O", "O", "O", "O", "O", "Zn", "Zn", "Zn", "Zn", "Zn", "Zn", "Zn", "O", "O", "O", "O", "O", "O", "Y", "Y", "Y", "Y", "O", "O", "O", "O", "O", "O", "O", "O", "Y", "Y", "Y", "Y", "Co", "Co", "Co", "Co", "Co", "Co", "Co", "Co", "Co", "Co", "Co", "Co", "Y", "Y", "Y", "Co", "Co", "Co", "Y", "Y", "Y", "Co", "Co", "Co", "Co", "Co", "Co", "Co", "Co", "Co", "Y", "Y", "Y", "Co", "Co", "Co", "Y", "Y", "Y"], "cartesian_positions_angstrom": [[-6.624, -4.317, -16.07], [-1.77, 3.129, -15.921], [-6.652, 2.298, -15.893], [-3.434, -1.382, -15.872], [-2.47, 0.87, -15.873], [-5.883, 4.677, -15.814], [-4.828, 0.398, -15.776], [-1.184, 5.392, -15.73], [-3.421, 5.106, -15.71], [-6.355, 0.647, -14.249], [-3.188, -2.492, -14.053], [-2.244, 7.755, -14.012], [-6.201, -2.504, -13.971], [-5.706, 3.286, -13.395], [-3.512, 0.57, -13.05], [-6.204, -4.56, -12.939], [-2.627, 4.486, -12.743], [-3.738, 2.672, -12.773], [-2.225, -1.497, -12.679], [-0.855, 3.406, -12.125], [-6.289, 0.059, -11.967], [-4.159, -2.372, -11.838], [-2.346, 0.888, -10.993], [-6.736, -3.924, -10.81], [-3.028, 5.028, -10.62], [-7.996, 2.339, -10.544], [-1.843, -1.204, -10.295], [-4.917, 4.322, -10.132], [-3.788, 1.814, -10.089], [-5.076, -0.868, -10.063], [-6.202, 1.956, -10.025], [-1.161, 4.97, -9.946], [-6.508, -3.736, -8.439], [-3.235, 1.883, -8.177], [-4.851, 4.673, -8.169], [-1.669, -0.971, -8.118], [-4.835, -0.922, -8.137], [-1.563, 4.687, -8.065], [-6.457, 1.879, -8.041], [-0.019, 0.034, -7.598], [-4.909, -2.85, -7.607], [-1.578, 2.772, -7.563], [-3.234, 5.558, -7.462], [-4.834, 2.827, -7.435], [-3.236, 0.031, -7.454], [-6.432, 0.029, -7.397], [-4.877, -2.813, -5.62], [-6.471, -0.001, -5.463], [-3.237, 0.003, -5.513], [-4.851, 2.817, -5.492], [-0.008, 0.02, -5.605], [-1.611, 2.791, -5.591], [-3.24, 5.605, -5.515], [-6.477, -3.743, -4.905], [-1.624, 4.647, -4.897], [-4.847, -0.966, -4.895], [-6.5, 1.893, -4.9], [-1.597, -0.929, -4.903], [-3.225, 1.877, -4.89], [-4.884, 4.698, -4.897], [-6.478, -3.74, -2.929], [-1.619, 4.675, -2.929], [-4.858, -0.935, -2.929], [-6.478, 1.87, -2.929], [-1.619, -0.935, -2.929], [-3.239, 1.87, -2.929], [-4.858, 4.675, -2.929], [-4.858, -2.805, -2.296], [-6.478, 0.0, -2.296], [-3.239, 0.0, -2.296], [-4.858, 2.805, -2.296], [0.0, 0.0, -2.296], [-1.619, 2.805, -2.296], [-3.239, 5.61, -2.296], [-4.858, -2.805, -0.316], [-6.478, 0.0, -0.316], [-3.239, 0.0, -0.316], [-4.858, 2.805, -0.316], [0.0, 0.0, -0.316], [-1.619, 2.805, -0.316], [-3.239, 5.61, -0.316], [-6.478, -3.74, 0.316], [-1.619, 4.675, 0.316], [-4.858, -0.935, 0.316], [-6.478, 1.87, 0.316], [-1.619, -0.935, 0.316], [-3.239, 1.87, 0.316], [-4.858, 4.675, 0.316], [-6.478, -3.74, 2.296], [-1.619, 4.675, 2.296], [-4.858, -0.935, 2.296], [-6.478, 1.87, 2.296], [-1.619, -0.935, 2.296], [-3.239, 1.87, 2.296], [-4.858, 4.675, 2.296], [-4.858, -2.805, 2.929], [-6.478, 0.0, 2.929], [-3.239, 0.0, 2.929], [-4.858, 2.805, 2.929], [0.0, 0.0, 2.929], [-1.619, 2.805, 2.929], [-3.239, 5.61, 2.929], [-4.826, -2.789, 4.958], [-6.511, 0.013, 4.877], [-3.228, 0.008, 5.018], [-4.913, 2.838, 4.89], [0.01, -0.009, 4.974], [-1.631, 2.799, 4.948], [-3.222, 5.552, 4.9], [-6.454, -3.724, 5.347], [-1.623, 4.701, 5.798], [-4.921, -0.903, 5.458], [-6.451, 1.812, 5.782], [-1.6, -1.013, 5.315], [-3.305, 1.932, 5.334], [-4.83, 4.64, 5.811], [-0.589, 3.615, 7.911], [-6.896, 3.213, 7.959], [-5.491, 0.772, 7.956], [-3.818, 3.591, 8.042], [-2.192, 0.583, 8.379], [-2.023, 6.034, 8.105], [-3.679, -2.381, 7.984], [-5.516, -3.228, 8.401], [-3.864, -0.402, 8.449], [-2.172, 2.512, 8.594], [-0.396, 5.314, 8.991], [-3.664, 5.352, 8.998], [-0.533, -0.414, 8.634], [-5.272, 2.57, 8.953], [-5.572, -3.31, 10.335], [-4.092, -0.318, 10.465], [-2.031, 2.543, 10.562], [-0.666, -0.486, 10.609], [-3.894, 5.197, 10.884], [-0.156, 5.418, 10.916], [-5.369, 2.223, 10.836], [-3.986, -2.259, 11.07], [-2.321, 0.557, 11.028], [-0.45, 3.407, 11.448], [-2.001, 6.223, 11.713], [-0.61, 8.977, 11.381], [-3.556, 3.285, 11.658], [-4.94, -2.51, 13.068], [-3.423, 1.125, 13.022], [-2.189, 4.488, 13.26], [-1.069, 7.912, 13.327], [-4.316, 5.195, 13.88], [-4.137, -0.714, 13.984], [-1.451, 0.318, 13.968], [-5.52, 1.692, 14.035], [-0.256, 3.869, 14.248], [-1.755, 6.23, 14.646], [-5.302, -4.167, 14.561], [-2.888, 2.642, 14.592], [-2.35, -1.398, 15.119], [-4.901, 3.477, 15.219], [-0.844, 2.021, 15.384], [-5.753, -0.112, 15.462], [-4.871, -3.114, 16.242], [-3.278, 1.64, 16.253], [-1.706, 6.219, 16.459], [-3.085, 0.133, 17.786], [-3.833, -2.013, 17.786], [-0.501, 7.296, 17.889], [-1.324, 4.714, 17.917], [-4.697, 2.052, 17.87], [-6.276, 3.855, 17.873], [0.232, 3.049, 17.897], [-1.521, -1.585, 17.952], [-2.183, 2.59, 17.918], [-3.851, 4.43, 18.986], [-5.438, -0.247, 19.196], [-0.619, 0.686, 19.079], [-1.12, 3.47, 19.965], [-2.75, -1.192, 19.967], [-5.993, 2.549, 19.956], [-4.903, -3.075, 20.346], [-1.678, 6.273, 20.377], [-3.287, 1.638, 20.384], [-0.068, 4.42, 21.943], [-1.664, -0.238, 21.912], [-4.885, 3.496, 21.877], [-0.866, 2.069, 21.918], [-2.478, -2.618, 21.872], [-5.719, 1.124, 21.93], [-2.475, 3.946, 21.911], [-4.115, -0.699, 21.938], [0.736, 0.199, 21.889], [-4.939, -3.059, 23.358], [-1.703, 6.243, 23.446], [-3.261, 1.649, 23.464], [-3.832, 4.412, 23.895], [-5.464, -0.289, 23.953], [-0.578, 0.704, 23.923], [-1.14, 3.513, 24.816], [-2.758, -1.143, 24.558], [-6.028, 2.475, 24.51]]}, "structure_relaxed_in_r2scan": {"lattice_angstrom": [[-1.619, 8.415, 0.0], [-6.478, -5.61, 0.0], [2.994, 0.792, 42.553]], "species": ["Co", "Co", "Co", "Co", "Co", "Co", "Co", "Co", "Co", "Co", "Co", "Y", "Y", "Y", "Y", "O", "Y", "O", "O", "O", "Zn", "Zn", "O", "Y", "O", "O", "Y", "Zn", "Zn", "Zn", "Zn", "Zn", "O", "O", "O", "O", "O", "O", "O", "Zn", "Zn", "Zn", "Zn", "Zn", "Zn", "Zn", "O", "O", "O", "O", "O", "O", "O", "Zn", "Zn", "Zn", "Zn", "Zn", "Zn", "Zn", "O", "O", "O", "O", "O", "O", "O", "Zn", "Zn", "Zn", "Zn", "Zn", "Zn", "Zn", "O", "O", "O", "O", "O", "O", "O", "Zn", "Zn", "Zn", "Zn", "Zn", "Zn", "Zn", "O", "O", "O", "O", "O", "O", "O", "Zn", "Zn", "Zn", "Zn", "Zn", "Zn", "Zn", "O", "O", "O", "O", "O", "O", "O", "Zn", "Zn", "Zn", "Zn", "Zn", "Zn", "Zn", "Zn", "Zn", "Zn", "Zn", "Zn", "Zn", "Zn", "O", "O", "O", "O", "O", "O", "O", "Zn", "Zn", "Zn", "Zn", "Zn", "Zn", "Zn", "O", "O", "O", "O", "O", "O", "Y", "Y", "Y", "Y", "O", "O", "O", "O", "O", "O", "O", "O", "Y", "Y", "Y", "Y", "Co", "Co", "Co", "Co", "Co", "Co", "Co", "Co", "Co", "Co", "Co", "Co", "Y", "Y", "Y", "Co", "Co", "Co", "Y", "Y", "Y", "Co", "Co", "Co", "Co", "Co", "Co", "Co", "Co", "Co", "Y", "Y", "Y", "Co", "Co", "Co", "Y", "Y", "Y"], "cartesian_positions_angstrom": [[-6.417, -4.367, -16.279], [-1.682, 3.187, -16.082], [-6.617, 2.216, -16.056], [-3.307, -1.268, -16.109], [-2.285, 0.919, -15.963], [-5.779, 4.718, -15.986], [-4.864, 0.385, -15.959], [-1.093, 5.437, -15.938], [-3.364, 5.169, -15.842], [-6.326, 0.566, -14.249], [-3.233, -2.398, -14.179], [-2.236, 7.743, -14.105], [-6.234, -2.53, -14.023], [-5.718, 3.287, -13.484], [-3.44, 0.661, -13.059], [-6.192, -4.59, -12.987], [-2.653, 4.534, -12.732], [-3.788, 2.741, -12.771], [-2.166, -1.424, -12.689], [-0.902, 3.387, -12.215], [-6.241, 0.002, -11.953], [-4.126, -2.296, -11.886], [-2.264, 0.958, -11.026], [-6.675, -3.883, -10.854], [-3.009, 5.067, -10.601], [-7.94, 2.398, -10.501], [-1.782, -1.15, -10.344], [-4.896, 4.348, -10.145], [-3.778, 1.692, -10.072], [-5.046, -0.82, -10.007], [-6.156, 1.976, -10.027], [-1.149, 4.949, -9.929], [-6.509, -3.729, -8.441], [-3.23, 1.863, -8.155], [-4.856, 4.663, -8.155], [-1.671, -0.967, -8.134], [-4.852, -0.935, -8.063], [-1.581, 4.69, -8.04], [-6.456, 1.875, -8.026], [-0.016, 0.038, -7.627], [-4.911, -2.865, -7.602], [-1.578, 2.773, -7.575], [-3.251, 5.572, -7.472], [-4.83, 2.817, -7.446], [-3.234, 0.013, -7.448], [-6.45, 0.029, -7.385], [-4.879, -2.821, -5.604], [-6.475, 0.001, -5.444], [-3.236, -0.002, -5.5], [-4.848, 2.813, -5.492], [-0.009, 0.018, -5.612], [-1.611, 2.788, -5.587], [-3.243, 5.607, -5.512], [-6.481, -3.747, -4.908], [-1.628, 4.646, -4.902], [-4.85, -0.969, -4.899], [-6.5, 1.898, -4.906], [-1.593, -0.929, -4.907], [-3.224, 1.875, -4.893], [-4.881, 4.694, -4.9], [-6.478, -3.74, -2.929], [-1.619, 4.675, -2.929], [-4.858, -0.935, -2.929], [-6.478, 1.87, -2.929], [-1.619, -0.935, -2.929], [-3.239, 1.87, -2.929], [-4.858, 4.675, -2.929], [-4.858, -2.805, -2.296], [-6.478, 0.0, -2.296], [-3.239, 0.0, -2.296], [-4.858, 2.805, -2.296], [0.0, 0.0, -2.296], [-1.619, 2.805, -2.296], [-3.239, 5.61, -2.296], [-4.858, -2.805, -0.316], [-6.478, 0.0, -0.316], [-3.239, 0.0, -0.316], [-4.858, 2.805, -0.316], [0.0, 0.0, -0.316], [-1.619, 2.805, -0.316], [-3.239, 5.61, -0.316], [-6.478, -3.74, 0.316], [-1.619, 4.675, 0.316], [-4.858, -0.935, 0.316], [-6.478, 1.87, 0.316], [-1.619, -0.935, 0.316], [-3.239, 1.87, 0.316], [-4.858, 4.675, 0.316], [-6.478, -3.74, 2.296], [-1.619, 4.675, 2.296], [-4.858, -0.935, 2.296], [-6.478, 1.87, 2.296], [-1.619, -0.935, 2.296], [-3.239, 1.87, 2.296], [-4.858, 4.675, 2.296], [-4.858, -2.805, 2.929], [-6.478, 0.0, 2.929], [-3.239, 0.0, 2.929], [-4.858, 2.805, 2.929], [0.0, 0.0, 2.929], [-1.619, 2.805, 2.929], [-3.239, 5.61, 2.929], [-4.842, -2.823, 4.932], [-6.479, 0.023, 4.899], [-3.233, 0.012, 4.925], [-4.873, 2.816, 4.878], [0.005, -0.017, 4.928], [-1.652, 2.805, 4.912], [-3.186, 5.569, 4.908], [-6.501, -3.733, 5.307], [-1.586, 4.669, 5.8], [-4.872, -0.925, 5.337], [-6.426, 1.86, 5.777], [-1.622, -0.984, 5.342], [-3.297, 1.921, 5.75], [-4.789, 4.612, 5.773], [-0.641, 3.614, 7.965], [-6.973, 3.127, 7.957], [-5.474, 0.835, 8.002], [-3.804, 3.456, 8.006], [-2.269, 0.627, 8.06], [-2.033, 5.974, 8.116], [-3.679, -2.474, 7.942], [-5.548, -3.273, 8.411], [-3.902, -0.466, 8.456], [-2.123, 2.503, 8.765], [-0.372, 5.333, 9.021], [-3.671, 5.253, 8.984], [-0.65, -0.456, 8.641], [-5.318, 2.602, 9.033], [-5.583, -3.343, 10.328], [-4.041, -0.406, 10.418], [-2.04, 2.495, 10.655], [-0.756, -0.509, 10.582], [-3.922, 5.096, 10.853], [-0.186, 5.396, 10.93], [-5.47, 2.191, 10.868], [-3.99, -2.33, 11.115], [-2.384, 0.515, 11.168], [-0.426, 3.406, 11.51], [-2.011, 6.207, 11.736], [-0.688, 8.941, 11.393], [-3.555, 3.282, 11.743], [-4.976, -2.492, 13.103], [-3.465, 1.145, 13.088], [-2.231, 4.513, 13.318], [-1.141, 7.919, 13.35], [-4.364, 5.219, 13.969], [-4.169, -0.699, 14.057], [-1.503, 0.34, 14.064], [-5.586, 1.706, 14.105], [-0.291, 3.884, 14.317], [-1.808, 6.251, 14.713], [-5.372, -4.183, 14.536], [-2.924, 2.699, 14.64], [-2.389, -1.375, 15.189], [-4.985, 3.509, 15.237], [-0.874, 2.042, 15.426], [-5.791, -0.096, 15.525], [-4.895, -3.022, 16.439], [-3.335, 1.693, 16.41], [-1.725, 6.233, 16.579], [-3.093, 0.184, 17.978], [-3.823, -1.948, 18.019], [-0.539, 7.294, 18.103], [-1.342, 4.758, 18.187], [-4.776, 2.115, 18.038], [-6.285, 3.921, 18.072], [0.164, 3.092, 18.097], [-1.507, -1.564, 18.155], [-2.202, 2.597, 18.128], [-3.877, 4.468, 19.284], [-5.467, -0.197, 19.465], [-0.64, 0.723, 19.377], [-1.154, 3.517, 20.33], [-2.781, -1.142, 20.248], [-6.027, 2.605, 20.263], [-4.922, -3.023, 20.698], [-1.714, 6.327, 20.735], [-3.315, 1.682, 20.712], [-0.055, 4.488, 22.344], [-1.708, -0.201, 22.29], [-4.921, 3.523, 22.267], [-0.874, 2.112, 22.306], [-2.495, -2.538, 22.262], [-5.741, 1.18, 22.302], [-2.519, 4.008, 22.325], [-4.111, -0.652, 22.301], [0.738, 0.246, 22.282], [-4.956, -2.999, 23.835], [-1.69, 6.277, 23.907], [-3.253, 1.702, 23.897], [-3.813, 4.461, 24.33], [-5.462, -0.232, 24.41], [-0.587, 0.756, 24.369], [-1.141, 3.534, 25.432], [-2.761, -1.101, 25.086], [-6.019, 2.545, 25.014]]}}], "notes_on_the_results": {"notes": ["in cell 1 one or more of the contact's atoms have at least four O neighbours, as in their oxide, which the mixed layer's thickness can miss; the barrier is that of this reacted interface", "in cell 1 the two interfaces together hold much more O than the semiconductor's formula gives, as the search could add and remove atoms; a real contact with less O to draw on could have another barrier", "the relaxation of cell 1 stopped before it had settled, so those values aren't a fully relaxed interface's", "at electron barriers under 0.37 eV the Fermi level is inside r²SCAN's own conduction band, whose electrons may hold the barrier up", "in its cell the two crystals have mixed, so the interface isn't abrupt: the barrier there is that of the mixed layer found, and not of the contact's own crystal and face, and the interface energy includes the heat of that reaction, as far as this thin cell and short search let it go", "the search could add or remove atoms at the chemical potentials given, as if from a reservoir, and the interface energy includes what that gained; had the two crystals been their only source, with pure elements left over, the same cells would give −2.94 J/m², or less if those elements reacted in turn"]}, "run_times": ["structure search with the learned potential PET-MAD (198 atoms): 677 s on 16 vCPUs (AMD EPYC).", "r²SCAN relaxation in our DFT code (198 atoms): 4,697 s on 16 vCPUs (Intel Xeon).", "r²SCAN single point in our DFT code (198 atoms): 6,132 s on 60 vCPUs (Intel Xeon)."]}